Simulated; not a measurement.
{"series": "Guests put into the same voids of amorphous Ta₇₅Si₂₅, in which only the guest changes", "guest": "Mo", "host": "amorphous Ta₇₅Si₂₅", "what": "One extra Mo atom, put in turn into each cell's roomiest void and the roomiest that lies 4.5 Å or more from that, and the lowest way that was found out of the place in which it comes to rest. That can be the site of a host atom, which it has pushed away. These are single hops, often uphill or with neighbours moving too, and not a path across the film.", "method": "Plane-wave PAW DFT in our DFT code, in neutral cells at the host's own lattice, with a Gaussian smearing of 0.1 eV and no vibrational terms. r²SCAN relaxed the atoms to about 0.025 eV/Å, and ran climbing-image elastic bands to 0.06, at the one k-point (¼, ¼, ¼) and without the program's default test that a top has only one unstable direction. Its energies are single points with a search for lower electronic states, on a shifted 2×2×2 mesh, with a smooth cutoff centred on 510 eV, and are extrapolated to no smearing. PBEsol and RPBE have the same structures, scaled to the host's volume in that functional, with no relaxation or search of their own, so a very low barrier can come out negative. They start from r²SCAN's state, or for a foreign guest from V to Ni afresh, with a moment on it.", "search": "The learned potential PET-MAD-S 1.6 let the guest fall, up to six times, to any lower state that it found within 2 Å or behind a barrier under 0.3 eV. It then pulled it in up to 16 directions until it rested in a well 2 Å or more away, and relaxed up to six of those paths. r²SCAN ran up to four of the lowest. From r²SCAN's start, another learned potential then made bands to up to 32 points around the guest, and r²SCAN ran up to three of the lowest. Where r²SCAN met a lower start, both searches proposed again from there, for up to six rounds in all. r²SCAN's lowest band from the last start that moves the guest 1.8 Å or more is given, with any that ends in a well preferred.", "definitions": "The solution energy is the cell's with the guest, less the host's and that of an atom of the guest's element. Where the host relaxed to a lower state once the guest was taken out, that state is the reference (host_settled_by_eV). The barrier is the path's top over its start, and the top over the element is the sum of those two. Any settling of the glass along the path counts in its top and end. An element's reference is its crystal, relaxed in each functional: body-centred cubic Mo. A rate is (kT/h) exp(−barrier/kT), with that prefactor assumed, for a guest that is already at the start. It ignores the hop back, and so is no rate of diffusion. Neighbours lie within 0.45 Å of the sum of the two covalent radii. Charges and volumes are Bader's, and are null where the program warned of unstable basins at or beside the guest, and for Be, whose charges proved erratic. Moments are Hirshfeld's, and in a host that is otherwise no magnet a small one on the cell alone may be an artefact. atoms_near lists those within 3.6 Å of the guest, by their x, y and z from it in Å. band is at the one k-point, and gives each image's distance of the guest from its start in Å, and its energy in eV. Of the other bands, an unfinished one was usually stopped as too high, so its top is no saddle, and one to no well ends under 0.05 eV below its top. band's_warnings are the program's own codes. estimated_change_at_a_relaxed_volume_eV comes from the pressures and the bulk modulus, and isn't included in any value.", "lab_check": "This missed its check. It rests on three loose measurements of Cu's activation energy, with a mark of 25% on average. The last probably includes the energy of solution, and our mean top over the element is 58% under it. We found no value that we could use for amorphous Ta–N, Ta–Si–N, Ti–Si–N, W–N or a carbide. In 32 scored cases in metallic glasses the same barrier was on average 53% off, and too low in all. So these single hops' barriers and rates shouldn't be taken for those of long-range diffusion. No solution energy was checked.", "known_errors": "Sites differ, so in nitrides and carbides a case's mean solution energy has a standard error of about 0.24 eV (34% of its typical size), and its mean barrier one of 0.23 eV (18%). In other hosts those are 0.16 eV (26%) and 0.18 eV (16%). A missed path leaves a barrier too high, and a missed site leaves a solution energy too high and usually its barrier too low. A settling of the glass that no run exposed counts as binding, and leaves a solution energy too low. The later rounds of the search lowered the first round's top by over 0.1 eV in 161 of 791 voids. In 5% of hops the motion across the top is chiefly the host's, so the barrier of the guest's own step may differ. In 15 cases, a search twice as hard from another seed moved 90 solution energies by a mean of 0.24 eV (31% of their mean size): 22 down and 14 up by over 0.1 eV, and at worst by 2.0. It moved 88 barriers by a mean of 0.29 eV (22% of their mean size): 22 down and 24 up by over 0.1 eV, and at worst by 2.5. It moved those 15 cases' mean barriers by a mean of 0.16 eV (12% of their mean size). Going from the one k-point to the mesh moved 1309 barriers of voids and vacancies by a mean of 0.05 eV (5% of their mean size), and a 3×3×3 mesh then moved 16 voids' barriers by a mean of 0.02 eV (1% of their mean size). VASP's r²SCAN, on the same structures, differed from 23 barriers by a mean of 0.005 eV (0.5% of their mean size). The test of a top's order left 13 voids' barriers unchanged, 12 of them in metallic glasses. Three more, in trial cells of nitrides, gave no comparison, as the repeat found a lower start. No larger cell was tried.", "the_host": {"cells": "3 periodic cells with no surface, chosen from four or five for a low energy and no strong Bragg peak, though so small a cell can be partly ordered or demixed. Learned potentials quenched them from the melt (NEP89, under 1 GPa, at about 4 and 60 K/ps). The learned PET-MAD-S 1.6 annealed each briefly and kept whichever of 770 or more local disturbances, swaps of unlike atoms among them, lowered it, and r²SCAN relaxed it to about zero stress. Such a glass can still settle further, and a deposited film can be more porous, less pure or crystalline.", "atoms_in_a_cell": {"Si": 25, "Ta": 75}, "in_r²SCAN_without_spin": {"density_g_cm3": 13.92, "one_cell's_rough_bulk_modulus_GPa": 210, "states_at_the_Fermi_level_per_eV_and_atom": 0.59, "mean_Bader_charges_e": {"Si": -1.31, "Ta": 0.44}}}, "over_the_voids": {"solution_energy_eV": {"count": 6, "mean": {"r²SCAN": 1.18, "PBEsol": 1.11, "RPBE": 1.06}, "r²SCAN's_range": [0.88, 1.6], "r²SCAN's_standard_error": 0.11, "methods'_agreement_beyond_0.05_eV": {"on_each_member's_sign": {"agree": 6, "disagree": 0}, "on_each_pair's_order": {"agree": 13, "disagree": 0, "too_close_to_tell": 2}}}, "barrier_eV": {"count": 6, "mean": {"r²SCAN": 1.34, "PBEsol": 1.26, "RPBE": 1.26}, "r²SCAN's_range": [0.97, 1.94], "r²SCAN's_standard_error": 0.15, "methods'_agreement_beyond_0.05_eV": {"on_each_member's_sign": {"agree": 6, "disagree": 0}, "on_each_pair's_order": {"agree": 14, "disagree": 0, "too_close_to_tell": 1}}}, "top_over_the_element_eV": {"count": 6, "mean": {"r²SCAN": 2.52, "PBEsol": 2.37, "RPBE": 2.33}, "r²SCAN's_range": [2.1, 3.16], "r²SCAN's_standard_error": 0.16, "methods'_agreement_beyond_0.05_eV": {"on_each_member's_sign": {"agree": 6, "disagree": 0}, "on_each_pair's_order": {"agree": 14, "disagree": 1}}}}, "voids": [{"cell": 1, "solution_energy_eV": {"r²SCAN": 1.6, "PBEsol": 1.54, "RPBE": 1.46}, "barrier_eV": {"r²SCAN": 0.97, "PBEsol": 0.9, "RPBE": 0.9}, "top_over_the_element_eV": {"r²SCAN": 2.56, "PBEsol": 2.43, "RPBE": 2.36}, "end_over_start_eV": {"r²SCAN": 0.11, "PBEsol": 0.01, "RPBE": 0.1}, "log10_of_the_hop's_rate_per_s": {"100 °C": {"r²SCAN": -0.2, "PBEsol": 0.8, "RPBE": 0.7, "spread": 1.0}, "400 °C": {"r²SCAN": 5.9, "PBEsol": 6.4, "RPBE": 6.4, "spread": 0.5}}, "in_r²SCAN": {"start's_distance_from_the_void_Å": 1.6, "at_the_start": {"neighbours": {"Si": {"count": 3, "shortest_Å": 2.49, "mean_Å": 2.81}, "Ta": {"count": 10, "shortest_Å": 2.54, "mean_Å": 2.97}}, "charge_e": -0.48, "volume_Å³": 17.4, "moment_μB": 0.0, "atoms_near": "Si -0.52 1.39 -1.99; Ta 0.08 -2.39 -0.85; Ta -0.16 2.45 0.72; Ta 2.08 -1.27 0.94; Ta -0.94 -1.82 1.82; Ta -2.69 0.86 -0.25; Ta 1.27 -0.42 -2.54; Si 2.43 1.41 0.72; Si -2.32 -1.93 -0.46; Ta 1.11 1.06 2.86; Ta -1.58 -0.86 -2.85; Ta -1.76 0.79 2.82; Ta 1.86 2.48 -1.58"}, "host_atoms_displaced_over_1_Å_at_the_start": {"Ta": 1}, "rise_in_the_cell's_pressure_on_insertion_GPa": 2.2, "estimated_change_at_a_relaxed_volume_eV": {"solution_energy": -0.12, "barrier": -0.02}, "at_the_top": {"neighbours": {"Si": {"count": 2, "shortest_Å": 2.47, "mean_Å": 2.51}, "Ta": {"count": 7, "shortest_Å": 2.42, "mean_Å": 2.68}}, "charge_e": -0.69, "volume_Å³": 17.1, "moment_μB": 0.0}, "moving_most_across_the_top": "the guest", "at_the_end": {"neighbours": {"Si": {"count": 2, "shortest_Å": 2.51, "mean_Å": 2.62}, "Ta": {"count": 10, "shortest_Å": 2.45, "mean_Å": 2.94}}, "charge_e": -0.45, "volume_Å³": 16.9, "moment_μB": 0.0}, "jump_Å": 2.5, "neighbours_left_behind": 7, "other_atoms_that_moved_over_1_Å": ["Ta 1.2", "Ta 1.0", "Si 1.0"], "band": [[0.0, 0.0], [0.3, -0.03], [0.3, 0.02], [0.3, -0.04], [0.6, 0.02], [1.0, 0.17], [1.3, 0.5], [1.7, 0.94], [2.1, 0.52], [2.4, 0.09], [2.5, -0.03]], "band's_warnings": ["neb_end_point"], "other_bands'_tops_eV": ["0.94", "1.41 (unfinished)", "1.44 (unfinished)", "1.71 (unfinished)"], "moved_with_spin": false, "rise_in_the_cell's_pressure_from_start_to_top_GPa": 0.17}}, {"cell": 1, "solution_energy_eV": {"r²SCAN": 1.08, "PBEsol": 1.04, "RPBE": 0.9}, "barrier_eV": {"r²SCAN": 1.02, "PBEsol": 1.0, "RPBE": 1.02}, "top_over_the_element_eV": {"r²SCAN": 2.1, "PBEsol": 2.04, "RPBE": 1.91}, "end_over_start_eV": {"r²SCAN": 0.63, "PBEsol": 0.58, "RPBE": 0.69}, "log10_of_the_hop's_rate_per_s": {"100 °C": {"r²SCAN": -0.9, "PBEsol": -0.6, "RPBE": -0.8, "spread": 0.3}, "400 °C": {"r²SCAN": 5.5, "PBEsol": 5.6, "RPBE": 5.5, "spread": 0.1}}, "in_r²SCAN": {"start's_distance_from_the_void_Å": 1.0, "at_the_start": {"neighbours": {"Si": {"count": 3, "shortest_Å": 2.42, "mean_Å": 2.5}, "Ta": {"count": 9, "shortest_Å": 2.52, "mean_Å": 2.95}}, "charge_e": -0.45, "volume_Å³": 16.5, "moment_μB": 0.0, "atoms_near": "Si 0.73 1.39 1.84; Si -0.48 -1.81 -1.55; Ta -1.63 -1.68 0.94; Ta 1.67 0.40 -1.86; Si -2.54 0.75 -0.15; Ta -0.38 2.71 -0.24; Ta 2.61 -0.65 0.87; Ta 0.46 -1.01 2.72; Ta -1.25 0.43 -2.68; Ta -1.90 1.03 2.31; Ta 0.91 -3.17 0.22; Ta 2.48 2.53 0.20"}, "host_atoms_displaced_over_1_Å_at_the_start": {}, "rise_in_the_cell's_pressure_on_insertion_GPa": 2.24, "estimated_change_at_a_relaxed_volume_eV": {"solution_energy": -0.13, "barrier": -0.01}, "at_the_top": {"neighbours": {"Si": {"count": 4, "shortest_Å": 2.55, "mean_Å": 2.68}, "Ta": {"count": 8, "shortest_Å": 2.62, "mean_Å": 3.01}}, "charge_e": -0.2, "volume_Å³": 16.9, "moment_μB": 0.0, "atoms_near": "Si 1.32 -0.70 2.06; Si -2.23 -0.83 0.99; Ta -0.52 -1.56 -2.03; Si 2.01 1.19 -1.19; Ta 1.33 1.90 1.37; Ta 2.13 -1.60 -0.69; Ta -0.50 1.82 -2.06; Ta -2.28 1.69 0.23; Si -2.48 -0.08 -1.65; Ta -0.46 -2.75 1.73; Si 0.25 -3.49 -0.62; Ta -1.23 -0.44 3.30; Ta 3.44 0.33 0.91"}, "moving_most_across_the_top": "Ta, 2.7 Å from the guest", "at_the_end": {"neighbours": {"Si": {"count": 4, "shortest_Å": 2.46, "mean_Å": 2.63}, "Ta": {"count": 8, "shortest_Å": 2.68, "mean_Å": 3.04}}, "charge_e": -0.16, "volume_Å³": 16.8, "moment_μB": 0.0}, "jump_Å": 2.22, "neighbours_left_behind": 4, "other_atoms_that_moved_over_1_Å": ["Ta 2.1"], "band": [[0.0, 0.0], [0.3, 0.43], [0.8, 0.65], [1.2, 0.7], [1.3, 0.61], [1.5, 0.44], [1.6, 0.38], [1.8, 0.88], [2.0, 1.09], [2.1, 0.9], [2.2, 0.63]], "other_bands'_tops_eV": ["1.09", "1.09", "1.78 (unfinished)", "1.79 (unfinished)"], "moved_with_spin": false, "rise_in_the_cell's_pressure_from_start_to_top_GPa": 0.13}}, {"cell": 2, "solution_energy_eV": {"r²SCAN": 1.23, "PBEsol": 1.13, "RPBE": 1.11}, "barrier_eV": {"r²SCAN": 1.94, "PBEsol": 1.8, "RPBE": 1.82}, "top_over_the_element_eV": {"r²SCAN": 3.16, "PBEsol": 2.93, "RPBE": 2.93}, "end_over_start_eV": {"r²SCAN": 1.57, "PBEsol": 1.5, "RPBE": 1.49}, "log10_of_the_hop's_rate_per_s": {"100 °C": {"r²SCAN": -13.3, "PBEsol": -11.4, "RPBE": -11.7, "spread": 1.9}, "400 °C": {"r²SCAN": -1.3, "PBEsol": -0.3, "RPBE": -0.5, "spread": 1.0}}, "host_settled_by_eV": {"r²SCAN": 0.09}, "in_r²SCAN": {"start's_distance_from_the_void_Å": 0.3, "at_the_start": {"neighbours": {"Si": {"count": 4, "shortest_Å": 2.44, "mean_Å": 2.53}, "Ta": {"count": 8, "shortest_Å": 2.58, "mean_Å": 2.99}}, "charge_e": -0.41, "volume_Å³": 16.0, "moment_μB": 0.0, "atoms_near": "Si 1.70 0.06 -1.75; Si -2.44 0.37 0.08; Si 0.81 2.22 0.69; Ta 2.28 -0.08 1.20; Ta -0.84 1.71 -1.75; Ta -1.33 -2.22 -0.41; Ta -1.19 -0.36 2.35; Si 0.59 -2.23 1.48; Ta 1.64 -2.54 -0.94; Ta -1.62 2.53 1.28; Ta -0.07 -1.41 -3.07"}, "host_atoms_displaced_over_1_Å_at_the_start": {}, "rise_in_the_cell's_pressure_on_insertion_GPa": 1.97, "estimated_change_at_a_relaxed_volume_eV": {"solution_energy": -0.1, "barrier": -0.05}, "at_the_top": {"neighbours": {"Si": {"count": 2, "shortest_Å": 2.4, "mean_Å": 2.51}, "Ta": {"count": 7, "shortest_Å": 2.35, "mean_Å": 2.69}}, "charge_e": -0.72, "volume_Å³": 17.1, "moment_μB": 0.0, "atoms_near": "Ta 1.64 -1.60 -0.50; Si -0.67 1.69 -1.58; Ta -2.45 0.50 0.20; Ta 0.02 2.39 0.99; Si 2.28 0.41 1.20; Ta -0.08 -1.45 2.30; Ta 2.10 1.56 -1.21; Ta -1.24 -2.60 -0.23; Ta -1.22 -0.95 -2.49; Si -1.38 0.98 2.68"}, "moving_most_across_the_top": "the guest", "at_the_end": {"neighbours": {"Si": {"count": 1, "shortest_Å": 2.48, "mean_Å": 2.48}, "Ta": {"count": 11, "shortest_Å": 2.42, "mean_Å": 3.02}}, "charge_e": -0.66, "volume_Å³": 18.0, "moment_μB": 0.0}, "jump_Å": 4.47, "neighbours_left_behind": 10, "other_atoms_that_moved_over_1_Å": ["Si 1.2"], "band": [[0.0, 0.0], [0.5, 0.26], [1.2, 0.96], [1.9, 1.62], [2.5, 2.15], [2.9], [3.5, 2.08], [3.7, 2.07], [3.7, 1.96], [4.0, 1.92], [4.5, 1.62]], "other_bands'_tops_eV": ["2.21", "2.61", "3.37", "2.15 (to no well)", "2.52 (unfinished)", "2.59 (unfinished)"], "moved_with_spin": false, "rise_in_the_cell's_pressure_from_start_to_top_GPa": 0.42}}, {"cell": 2, "solution_energy_eV": {"r²SCAN": 1.38, "PBEsol": 1.3, "RPBE": 1.29}, "barrier_eV": {"r²SCAN": 1.38, "PBEsol": 1.23, "RPBE": 1.2}, "top_over_the_element_eV": {"r²SCAN": 2.76, "PBEsol": 2.52, "RPBE": 2.49}, "end_over_start_eV": {"r²SCAN": 0.71, "PBEsol": 0.5, "RPBE": 0.63}, "log10_of_the_hop's_rate_per_s": {"100 °C": {"r²SCAN": -5.7, "PBEsol": -3.7, "RPBE": -3.3, "spread": 2.4}, "400 °C": {"r²SCAN": 2.8, "PBEsol": 3.9, "RPBE": 4.2, "spread": 1.4}}, "host_settled_by_eV": {"r²SCAN": 0.09}, "in_r²SCAN": {"start's_distance_from_the_void_Å": 1.3, "at_the_start": {"neighbours": {"Si": {"count": 3, "shortest_Å": 2.54, "mean_Å": 2.61}, "Ta": {"count": 9, "shortest_Å": 2.4, "mean_Å": 2.95}}, "charge_e": -0.44, "volume_Å³": 16.6, "moment_μB": 0.0, "atoms_near": "Ta 1.28 1.21 -1.63; Ta -1.43 -1.45 1.32; Si -1.77 1.57 0.92; Si 1.87 -1.44 -1.12; Si 1.13 -0.29 2.39; Ta -0.64 -2.24 -1.39; Ta 0.96 2.39 0.97; Ta 2.92 0.17 0.68; Ta -2.92 0.15 -1.03; Ta -1.32 2.51 -1.57; Ta 1.24 -2.84 1.27; Ta -0.74 1.25 3.29"}, "host_atoms_displaced_over_1_Å_at_the_start": {}, "rise_in_the_cell's_pressure_on_insertion_GPa": 1.95, "estimated_change_at_a_relaxed_volume_eV": {"solution_energy": -0.1, "barrier": -0.02}, "at_the_top": {"neighbours": {"Si": {"count": 3, "shortest_Å": 2.45, "mean_Å": 2.76}, "Ta": {"count": 9, "shortest_Å": 2.59, "mean_Å": 2.95}}, "charge_e": -0.44, "volume_Å³": 17.6, "moment_μB": 0.0, "atoms_near": "Si 1.85 -0.94 1.30; Ta -1.83 1.60 0.90; Ta -1.76 -1.47 -1.28; Ta 0.72 2.31 -1.17; Ta 2.43 -0.21 -1.20; Si -1.79 1.23 -1.69; Ta -0.39 -2.27 1.56; Ta 1.73 1.79 1.36; Si -2.67 -0.92 1.25; Ta 0.85 -3.10 -0.87; Ta 0.16 0.55 -3.40; Ta 0.84 0.12 3.45"}, "moving_most_across_the_top": "Ta, 2.6 Å from the guest", "at_the_end": {"neighbours": {"Si": {"count": 3, "shortest_Å": 2.69, "mean_Å": 2.72}, "Ta": {"count": 10, "shortest_Å": 2.63, "mean_Å": 2.98}}, "charge_e": -0.28, "volume_Å³": 17.1, "moment_μB": 0.0}, "jump_Å": 3.55, "neighbours_left_behind": 7, "other_atoms_that_moved_over_1_Å": ["Si 2.0", "Ta 1.7", "Si 1.1", "Ta 1.1"], "band": [[0.0, 0.0], [0.5, 0.43], [1.1, 0.52], [1.4, 0.54], [1.4, 0.72], [2.1, 1.09], [2.3, 1.36], [2.6, 1.06], [2.8, 1.06], [3.5, 0.87], [3.5, 0.75]], "other_bands'_tops_eV": ["1.39", "1.59 (unfinished)", "1.72 (unfinished)", "1.72 (unfinished)", "1.72 (unfinished)"], "moved_with_spin": false, "rise_in_the_cell's_pressure_from_start_to_top_GPa": 0.17}}, {"cell": 3, "solution_energy_eV": {"r²SCAN": 0.91, "PBEsol": 0.81, "RPBE": 0.88}, "barrier_eV": {"r²SCAN": 1.53, "PBEsol": 1.54, "RPBE": 1.42}, "top_over_the_element_eV": {"r²SCAN": 2.43, "PBEsol": 2.36, "RPBE": 2.3}, "end_over_start_eV": {"r²SCAN": 0.51, "PBEsol": 0.43, "RPBE": 0.41}, "log10_of_the_hop's_rate_per_s": {"100 °C": {"r²SCAN": -7.7, "PBEsol": -8.0, "RPBE": -6.2, "spread": 1.8}, "400 °C": {"r²SCAN": 1.7, "PBEsol": 1.6, "RPBE": 2.5, "spread": 0.9}}, "in_r²SCAN": {"start's_distance_from_the_void_Å": 2.3, "at_the_start": {"neighbours": {"Si": {"count": 2, "shortest_Å": 2.42, "mean_Å": 2.68}, "Ta": {"count": 11, "shortest_Å": 2.61, "mean_Å": 2.99}}, "charge_e": -0.63, "volume_Å³": 18.0, "moment_μB": 0.0, "atoms_near": "Si -2.19 1.04 0.06; Ta -0.54 1.62 -1.98; Ta -0.39 -1.65 -2.06; Ta 1.70 -0.46 2.15; Ta 0.29 -2.66 0.88; Ta 2.35 -1.47 -0.55; Ta -0.32 1.42 2.48; Ta 2.29 1.80 -0.09; Si -1.31 -0.99 2.43; Ta -2.60 -1.75 0.28; Ta -0.56 3.15 0.35; Ta 1.98 0.50 -2.68"}, "host_atoms_displaced_over_1_Å_at_the_start": {"Si": 1, "Ta": 3}, "rise_in_the_cell's_pressure_on_insertion_GPa": 1.99, "estimated_change_at_a_relaxed_volume_eV": {"solution_energy": -0.1, "barrier": -0.03}, "at_the_top": {"neighbours": {"Si": {"count": 2, "shortest_Å": 2.39, "mean_Å": 2.52}, "Ta": {"count": 9, "shortest_Å": 2.5, "mean_Å": 3.04}}, "charge_e": -0.43, "volume_Å³": 18.7, "moment_μB": 0.0, "atoms_near": "Si -1.98 0.45 -1.26; Ta 2.10 -0.50 1.27; Si -1.43 -1.55 1.59; Ta -0.28 2.56 -0.71; Ta 0.49 -2.79 0.03; Ta -0.19 0.42 2.87; Ta 0.03 0.89 -2.83; Ta 2.27 -1.44 -1.60; Ta -2.32 -2.25 -0.74; Ta 2.76 1.45 -1.20"}, "moving_most_across_the_top": "Ta, 4.0 Å from the guest", "at_the_end": {"neighbours": {"Si": {"count": 2, "shortest_Å": 2.53, "mean_Å": 2.59}, "Ta": {"count": 11, "shortest_Å": 2.61, "mean_Å": 3.08}}, "charge_e": -0.4, "volume_Å³": 18.0, "moment_μB": 0.0}, "jump_Å": 2.22, "neighbours_left_behind": 5, "other_atoms_that_moved_over_1_Å": ["Ta 2.0", "Ta 1.5", "Si 1.5", "Ta 1.1"], "band": [[0.0, 0.0], [0.2, 0.37], [0.3, 0.49], [0.9, 0.55], [0.9, 0.68], [1.0, 0.94], [1.2, 1.39], [1.3, 1.36], [1.7, 1.18], [1.9, 0.81], [2.2, 0.53]], "other_bands'_tops_eV": ["1.67 (unfinished)", "2.63 (unfinished)", "3.82 (unfinished)", "4.82 (unfinished)"], "moved_with_spin": false, "rise_in_the_cell's_pressure_from_start_to_top_GPa": 0.3}}, {"cell": 3, "took_the_site_of_a_host_atom": "Si", "solution_energy_eV": {"r²SCAN": 0.88, "PBEsol": 0.85, "RPBE": 0.75}, "barrier_eV": {"r²SCAN": 1.23, "PBEsol": 1.11, "RPBE": 1.22}, "top_over_the_element_eV": {"r²SCAN": 2.11, "PBEsol": 1.96, "RPBE": 1.97}, "end_over_start_eV": {"r²SCAN": 1.1, "PBEsol": 0.97, "RPBE": 1.09}, "log10_of_the_hop's_rate_per_s": {"100 °C": {"r²SCAN": -3.7, "PBEsol": -2.0, "RPBE": -3.6, "spread": 1.7}, "400 °C": {"r²SCAN": 3.9, "PBEsol": 4.9, "RPBE": 4.0, "spread": 1.0}}, "in_r²SCAN": {"start's_distance_from_the_void_Å": 2.0, "at_the_start": {"neighbours": {"Si": {"count": 1, "shortest_Å": 2.57, "mean_Å": 2.57}, "Ta": {"count": 9, "shortest_Å": 2.52, "mean_Å": 2.78}}, "charge_e": -0.65, "volume_Å³": 17.7, "moment_μB": 0.0, "atoms_near": "Ta -2.18 -1.26 0.00; Ta 2.49 0.44 0.19; Si 1.64 -1.28 -1.51; Ta 0.66 -2.51 0.45; Ta 0.09 2.64 -0.60; Ta 0.89 1.03 2.47; Ta -2.15 1.06 -1.65; Ta -1.62 1.90 1.52; Ta -0.76 -1.61 -2.32; Ta 1.02 0.93 -2.72; Si 2.14 -1.25 2.16"}, "host_atoms_displaced_over_1_Å_at_the_start": {"Si": 1}, "rise_in_the_cell's_pressure_on_insertion_GPa": 2.26, "estimated_change_at_a_relaxed_volume_eV": {"solution_energy": -0.13, "barrier": 0.01}, "at_the_top": {"neighbours": {"Si": {"count": 1, "shortest_Å": 2.56, "mean_Å": 2.56}, "Ta": {"count": 9, "shortest_Å": 2.57, "mean_Å": 2.81}}, "charge_e": -0.52, "volume_Å³": 17.3, "moment_μB": 0.0, "atoms_near": "Si 2.09 -1.37 0.55; Ta -0.25 0.56 -2.49; Ta 2.34 0.87 -0.61; Ta -1.71 1.61 1.13; Ta -0.17 -2.63 0.40; Ta -2.34 -1.06 -1.03; Ta -0.64 -0.57 2.63; Ta -0.10 2.89 -0.95; Ta 1.50 -1.94 -1.95; Ta 1.01 2.32 1.87; Si -2.43 1.53 -1.37; Si -3.14 -0.66 1.52"}, "moving_most_across_the_top": "Si, 2.6 Å from the guest", "at_the_end": {"neighbours": {"Si": {"count": 3, "shortest_Å": 2.53, "mean_Å": 2.85}, "Ta": {"count": 9, "shortest_Å": 2.51, "mean_Å": 2.81}}, "charge_e": -0.47, "volume_Å³": 16.6, "moment_μB": 0.0}, "jump_Å": 2.83, "neighbours_left_behind": 4, "other_atoms_that_moved_over_1_Å": ["Ta 1.5", "Ta 1.1", "Si 1.0"], "band": [[0.0, 0.0], [0.3, 0.15], [0.9, 0.62], [1.2, 0.72], [1.4, 0.84], [1.6, 0.91], [2.3, 1.23], [2.7], [2.8, 1.26], [2.8, 1.16]], "other_bands'_tops_eV": ["1.35", "2.62", "2.85 (unfinished)", "1.84 (unfinished)"], "moved_with_spin": false, "rise_in_the_cell's_pressure_from_start_to_top_GPa": -0.13}}], "run_times": ["a search for paths on the learned potential PET-MAD-S 1.6 (101 atoms): 3,640 s on 16 vCPUs (AMD EPYC).", "r²SCAN relaxations and elastic bands in our DFT code, for a guest in a void (101 atoms): 75 s on one H100.", "searches for saddles and their ends with a learned potential, and not DFT, 7 runs (101 atoms): 77 to 121 s each on one shared H100.", "r²SCAN relaxations and elastic bands in our DFT code, for a guest in a void, 14 runs (101 atoms): 51 to 142 s each on one H200.", "searches for lower electronic states, and single points in r²SCAN, PBEsol and RPBE, in our DFT code, 10 runs (100 to 101 atoms): 44 to 147 s each on one H200.", "a search for paths on the learned potential PET-MAD-S 1.6, 2 runs (101 atoms): 1,621 to 2,293 s each on 4 vCPUs (AMD EPYC, Intel Xeon).", "r²SCAN relaxation of an element's crystal in our DFT code (1 atoms): 9 s on 8 vCPUs (AMD EPYC).", "PBEsol relaxation of an element's crystal in our DFT code (1 atoms): 7 s on 8 vCPUs (AMD EPYC).", "RPBE relaxation of an element's crystal in our DFT code (1 atoms): 6 s on 8 vCPUs (AMD EPYC).", "searches for lower electronic states, and single points in r²SCAN, PBEsol and RPBE, in our DFT code (100 atoms): 52 s on one H100."]}